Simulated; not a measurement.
{"property": "formation energy and charge levels of a defect in a 2D semiconductor or insulator", "host": "monolayer HfS₂ (1T)", "formula": "HfS2", "defect": "Co on a site of Hf", "symbol": "Co_Hf", "series": ["Atoms on a site of Hf, in monolayer HfS₂, with what is put in changing", "Monolayers with Co on the site of a cation, with the host changing"], "method": "Plane-wave PAW DFT in our DFT code, on a free-standing monolayer that repeats only in its plane, with no symmetry and no vibrations. r²SCAN+rVV10 made 92 rough relaxations in a cell of 36 sites at one k-point, from different sites, remade bonds, random moves and net spins, and from the lowest neutral shapes among 120 relaxations in the learned potential PET-MAD and in another. r²SCAN+rVV10 relaxed the lowest few at each charge in the main cell of 108 sites at Γ, and HSE06, which has no dispersion here, relaxed the lowest few of those, and each charge's shape at the next. r²SCAN+rVV10 also tried HSE06's lowest. rev-vdW-DF2 relaxed only r²SCAN+rVV10's lowest, or failing that HSE06's. Each of these three functionals has its own lattice, which is held. Forces were brought under 0.025 eV/Å. The charges from −2 to +2 were tried. The screened hybrid is a single point on HSE06's structure. It is r²SCAN with a share of exact exchange that follows the sheet's calculated screening, from 10% at short range to 100% at long range. Spin–orbit coupling is only in the values that name it, which are single points with any moment along the normal. Each listed charge's lowest state in the main cell was tested by our DFT code's search for lower electronic states. A charged cell is corrected to a lone defect by our own form of the dielectric-slab correction (after Komsa and others, Phys. Rev. X 4, 031044), with r²SCAN+rVV10's static polarisabilities and the far atoms' potentials.", "lab_check_and_known_error": "This kind missed its lab check for levels, sites and ionisation energies, and passed it for the type of doping. The levels were measured by tunnelling in Mo and W dichalcogenides on substrates, while these sheets are free, and are themselves uncertain by 0.1 to 0.35 eV. With spin–orbit shifts added, HSE06's one-electron levels missed 21 measured depths by 0.30 eV on average (14% of the gap, against a mark of 10%), mostly by being shallower, and ordered 87% of clearly different pairs rightly. Its charge transition levels missed 12 by 0.29 eV (15%), the screened hybrid's by 0.27 (14%), and both ordered only 55% rightly. HSE06 had the measured type of doping in 24 of 26 cases, and the site, shape or spin in 10 of 14, some of them measured on thicker crystals, and two hosts' ionisation energies missed by 3% on average. Before doubtful measurements were set aside those were 25 of 29, 10 of 15 and, for three hosts, 6%. No formation energy was checked against a measurement. In r²SCAN+rVV10, and mostly in Mo and W dichalcogenides, a cell about twice as large moved formation energies and levels by 0.02 eV on average (under 1% of the mean energy or gap), though a shallow carrier's can move by 0.2. In that functional VASP repeated 49 formation energies to 0.02 eV on average (0.7% of their mean size), and 99 levels to under 0.01 eV (0.3% of the gap). In 59 cases from across this kind, a search with three times the starts found an HSE06 state that was over 0.1 eV lower (4% of a typical gap) at 10 of 195 charges, by up to 0.85 eV, though at none in a Mo or W dichalcogenide.", "definitions": "A defect counts as named while its guests stay near their sites and no other atom leaves its own by most of a bond. Other defects of the same atoms, such as swaps, weren't searched in full. Charge transition levels are thermodynamic, between the lowest shapes and spins found at each charge, and include the weakly screened energy of charging a sheet in vacuum. Of the band gaps, only the screened hybrid's and G₀W₀'s have that energy too, so a level just beyond another method's edge (a negative depth) can be inside a free sheet's gap. The screened hybrid's depths can be a few tenths of an eV too large, as its gap is mostly wider than G₀W₀'s and lacks spin–orbit coupling. A substrate or a dielectric would narrow the gap, and make donors and acceptors shallower. A carrier spreads over the cell if its mean weight on the outer half of the atoms is over 60% of that on all. A charge that is only such a carrier isn't counted, and a method that doesn't hold a charge has no value for its levels. A defect that is positive at mid-gap acts as a donor, and one that is negative as an acceptor, while a neutral one may still be a deep trap. There two charges are given where a level lies within 0.1 eV, and a neutral defect's spread carrier counts as given up. The screening length is 2π times the in-plane polarisability. One-electron levels are Kohn–Sham eigenvalues above that method's valence band, aligned by the far atoms with no charge correction. They're among the ten bands on either side of the last filled one, less those that spread over the cell. Without spin or spin–orbit coupling each holds two electrons. HSE06's solid reservoirs have r²SCAN+rVV10's cells, which are scaled to its own minimum unless they hold layers, chains or molecules. In a limit that is rich in one of the host's elements, the monolayer sets the other's, and no further compound is considered. A method in which the monolayer is unstable against its elements has no such limits. Heights count from the bent sheet, and nearest atoms are in Å from the defect's middle, with z along the normal. Moments are Hirshfeld's. A small v is a vacancy.", "notes": ["The functionals differ over magnetic metals, and HSE06 suits them least, so formation energies from metallic Co are less sure, though the levels don't rest on that. In HSE06, r²SCAN+rVV10 and rev-vdW-DF2 that metal has 2.0, 1.7 and 1.6 μB, and a cohesion of 3.2, 4.9 and 5.2 eV an atom.", "Co_Hf(+2) is counted, in r²SCAN+rVV10 and the runs that start from it, with another shape. There: One Co lies 0.42 Å sideways from a site of Hf, with 6 S at 2.20 (×2), 2.28 (×2) and 2.40 (×2) Å and 3 Hf at 3.29 and 3.43 (×2) Å. Around a taken site of Hf, S–S has closed from 3.63 to 3.16 Å and S–S has closed from 3.63 to 3.17 Å. Of the host's atoms, these have drawn together: S–S from 3.56 to 2.17 Å. The sheet bends by 0.2 Å across the cell.", "Co_Hf(+1) is counted, in r²SCAN+rVV10 and the runs that start from it, with a net spin of 0 μB and another shape. There: One Co lies 0.39 Å sideways from a site of Hf, with 6 S at 2.26 (×4) and 2.40 (×2) Å and 3 Hf at 3.24 and 3.38 (×2) Å. Around a taken site of Hf, S–S has closed from 3.63 to 3.15 Å and S–S has closed from 3.63 to 3.16 Å. Of the host's atoms, these have drawn together: S–S from 3.56 to 2.18 Å. The sheet bends by 0.2 Å across the cell.", "Co_Hf(0) is counted, in r²SCAN+rVV10 and the runs that start from it, with a net spin of 1 μB and another shape. There: One Co lies on a site of Hf, with 6 S at 2.35 Å and 6 Hf at 3.59 Å.", "Co_Hf(0) ended with other moments in rev-vdW-DF2 than it started with.", "Co_Hf(-1) is counted, in r²SCAN+rVV10 and the runs that start from it, with a net spin of 0 μB.", "Co_Hf(-1) has another spin within 0.05 eV in HSE06, so its spin is undecided.", "In the screened hybrid the charge +2 is stable over less than 0.15 eV, which is within the method's error.", "In HSE06 the charge +1 is stable over less than 0.15 eV, which is within the method's error."], "host_values": {"lattice_constants_Å": {"HSE06": [3.649], "r²SCAN+rVV10": [3.633], "rev-vdW-DF2": [3.629]}, "bonds_in_HSE06_Å": {"Hf–S": [2.55]}, "band_gap_eV": {"HSE06": 2.18, "screened hybrid": 3.05, "r²SCAN+rVV10": 1.63, "rev-vdW-DF2": 1.22, "r²SCAN+rVV10 with spin–orbit coupling": 1.56, "G₀W₀ from r²SCAN, on HSE06's structure": 3.04}, "valence_band_from_the_vacuum_eV": {"HSE06": -7.06, "screened hybrid": -7.5, "r²SCAN+rVV10": -6.71, "rev-vdW-DF2": -6.52, "r²SCAN+rVV10 with spin–orbit coupling": -6.64}, "static_screening_length_in_r²SCAN+rVV10_Å": 101.8, "carriers_trapped_by_the_perfect_sheet": {"about": "In the same cells and methods, the sheet with no defect was searched for a pair of holes or of electrons that traps itself, from joined atoms and broken bonds, and in HSE06 for a single carrier, from a few distortions. A positive depth means that they are lower trapped than in the band, and a negative one that the state is metastable. No barrier to trapping was calculated, and none of this was checked against a measurement.", "states": [{"carriers": "two holes", "structure_in_HSE06": "Of the host's atoms, these have drawn together: S–S from 3.65 to 2.09 Å. Of the host's atoms, these have drawn apart: Hf–S from 2.55 to 3.66 Å (×2). The sheet bends by 0.2 Å across the cell.", "transition": "(+2/0)", "above_the_valence_band_eV": {"HSE06": -0.27, "screened hybrid": 0.06, "r²SCAN+rVV10": -0.7}}]}, "formation_energy_eV_per_formula_unit": {"HSE06": -5.32, "r²SCAN+rVV10": -5.21, "rev-vdW-DF2": -4.72}}, "formation_energy_when_neutral_eV": {"caution": "Some of these results are doubtful; see the notes after them.", "from hcp Co and hcp Hf": {"HSE06": 5.59, "r²SCAN+rVV10": 5.76, "rev-vdW-DF2": 5.24}, "on the two limits": "They are lower bounds, since a guest's own compounds with the host's elements may form first, which can raise them by several eV.", "Hf-rich, with Co from hcp Co": {"HSE06": 5.59, "r²SCAN+rVV10": 5.76, "rev-vdW-DF2": 5.24}, "S-rich, with Co from hcp Co": {"HSE06": 0.28, "r²SCAN+rVV10": 0.56, "rev-vdW-DF2": 0.52}, "notes_on_the_results": {"caution": ["In rev-vdW-DF2 a carrier spreads over the cell, unlike in HSE06. At the charge 0, r²SCAN+rVV10 has another shape or spin than HSE06, and rev-vdW-DF2 starts from that."]}}, "charge_with_the_Fermi_level_at_mid_gap": {"HSE06": "-1", "screened hybrid": "-1", "r²SCAN+rVV10": "-1", "rev-vdW-DF2": "-1"}, "charges_stable_within_the_gap": {"HSE06": [1, 0, -1, -2], "screened hybrid": [2, 1, 0, -1, -2]}, "charge_transition_levels": [{"transition": "(+2/+1)", "caution": "Some of these results are doubtful; see the notes after them.", "from_the_vacuum_eV": {"HSE06": -7.33, "screened hybrid": -7.29, "r²SCAN+rVV10": -7.18, "rev-vdW-DF2": -7.01, "r²SCAN+rVV10 with spin–orbit coupling": -7.17}, "above_the_valence_band_eV": {"HSE06": -0.28, "screened hybrid": 0.21, "r²SCAN+rVV10": -0.47, "rev-vdW-DF2": -0.49, "r²SCAN+rVV10 with spin–orbit coupling": -0.53}, "below_the_conduction_band_eV": {"HSE06": 2.46, "screened hybrid": 2.85, "r²SCAN+rVV10": 2.09, "rev-vdW-DF2": 1.71, "r²SCAN+rVV10 with spin–orbit coupling": 2.09}, "notes_on_the_results": {"caution": ["In HSE06 and the screened hybrid the perfect sheet's own level for trapped holes is deeper than this one or within 0.2 eV of it, so in this step the defect holds them little better, if at all. At the charge +2, r²SCAN+rVV10 has another shape or spin than HSE06, and rev-vdW-DF2 starts from that. At the charge +1, r²SCAN+rVV10 has another shape or spin than HSE06, and rev-vdW-DF2 starts from that. At the charge +1 the carrier is lower when spread over the cell in r²SCAN+rVV10, where a higher state that holds it is counted."]}}, {"transition": "(+1/0)", "caution": "Some of these results are doubtful; see the notes after them.", "from_the_vacuum_eV": {"HSE06": -6.94, "screened hybrid": -6.84, "r²SCAN+rVV10": -7.06, "rev-vdW-DF2": -6.94, "r²SCAN+rVV10 with spin–orbit coupling": -7.04}, "above_the_valence_band_eV": {"HSE06": 0.12, "screened hybrid": 0.65, "r²SCAN+rVV10": -0.35, "rev-vdW-DF2": -0.42, "r²SCAN+rVV10 with spin–orbit coupling": -0.4}, "below_the_conduction_band_eV": {"HSE06": 2.06, "screened hybrid": 2.4, "r²SCAN+rVV10": 1.98, "rev-vdW-DF2": 1.64, "r²SCAN+rVV10 with spin–orbit coupling": 1.96}, "notes_on_the_results": {"caution": ["In rev-vdW-DF2 a carrier spreads over the cell, unlike in HSE06. At the charge +1, r²SCAN+rVV10 has another shape or spin than HSE06, and rev-vdW-DF2 starts from that. At the charge 0, r²SCAN+rVV10 has another shape or spin than HSE06, and rev-vdW-DF2 starts from that. At the charge +1 the carrier is lower when spread over the cell in r²SCAN+rVV10, where a higher state that holds it is counted."]}}, {"transition": "(0/-1)", "caution": "Some of these results are doubtful; see the notes after them.", "from_the_vacuum_eV": {"HSE06": -6.29, "screened hybrid": -6.51, "r²SCAN+rVV10": -6.32, "rev-vdW-DF2": -6.3, "r²SCAN+rVV10 with spin–orbit coupling": -6.34}, "above_the_valence_band_eV": {"HSE06": 0.77, "screened hybrid": 0.99, "r²SCAN+rVV10": 0.39, "rev-vdW-DF2": 0.22, "r²SCAN+rVV10 with spin–orbit coupling": 0.3}, "below_the_conduction_band_eV": {"HSE06": 1.41, "screened hybrid": 2.07, "r²SCAN+rVV10": 1.24, "rev-vdW-DF2": 1.0, "r²SCAN+rVV10 with spin–orbit coupling": 1.26}, "notes_on_the_results": {"caution": ["In rev-vdW-DF2 a carrier spreads over the cell, unlike in HSE06. At the charge 0, r²SCAN+rVV10 has another shape or spin than HSE06, and rev-vdW-DF2 starts from that. At the charge -1, r²SCAN+rVV10 has another shape or spin than HSE06, and rev-vdW-DF2 starts from that."]}}, {"transition": "(-1/-2)", "caution": "Some of these results are doubtful; see the notes after them.", "from_the_vacuum_eV": {"HSE06": -5.81, "screened hybrid": -5.75, "r²SCAN+rVV10": -5.1, "rev-vdW-DF2": -4.45, "r²SCAN+rVV10 with spin–orbit coupling": -5.1}, "above_the_valence_band_eV": {"HSE06": 1.25, "screened hybrid": 1.74, "r²SCAN+rVV10": 1.61, "rev-vdW-DF2": 2.07, "r²SCAN+rVV10 with spin–orbit coupling": 1.54}, "below_the_conduction_band_eV": {"HSE06": 0.94, "screened hybrid": 1.31, "r²SCAN+rVV10": 0.02, "rev-vdW-DF2": -0.85, "r²SCAN+rVV10 with spin–orbit coupling": 0.02}, "notes_on_the_results": {"caution": ["At the charge -1, r²SCAN+rVV10 has another shape or spin than HSE06, and rev-vdW-DF2 starts from that."]}}], "agreement_of_the_methods": "HSE06, r²SCAN+rVV10 and rev-vdW-DF2 agree on the sign of the formation energy from the elements, and span 0.52 eV, or 9% of the largest. HSE06, screened hybrid, r²SCAN+rVV10 and rev-vdW-DF2 agree on its charge at mid-gap. From the vacuum, the 4 functionals' (+2/+1) levels span 0.32 eV, or 15% of HSE06's gap. From the vacuum, the 4 functionals' (+1/0) levels span 0.22 eV, or 10% of HSE06's gap. From the vacuum, the 4 functionals' (0/-1) levels span 0.22 eV, or 10% of HSE06's gap. From the vacuum, the 4 functionals' (-1/-2) levels span 1.36 eV, or 62% of HSE06's gap.", "states": [{"charge": 2, "method": "HSE06", "net_spin_μB": 1, "structure": "One Co lies 0.10 Å along the normal from a site of Hf, with 6 S at 2.28 (×2), 2.31 (×2), 2.36 and 2.40 Å and 2 Hf at 3.60 Å. Of the host's atoms, these have drawn together: S–S from 3.65 to 2.02 Å. Of the host's atoms, these have drawn apart: Hf–S from 2.55 to 3.62 Å and Hf–S from 2.55 to 3.63 Å.", "largest_moments_μB": ["Co 1.54", "S -0.17", "S -0.11", "S -0.11", "S -0.07"], "Bader_charges_e": ["Co +0.93"], "one_electron_levels_in_the_gap_eV": {"HSE06": ["1.23: up, empty, 72% on S, 19% on Co, 9% on Hf", "1.27: up, empty, 63% on S, 25% on Co, 12% on Hf", "2.00: down, empty, 50% on S, 31% on Co, 19% on Hf", "2.10: down, empty, 66% on Co, 23% on S, 11% on Hf"], "r²SCAN+rVV10 with spin–orbit coupling": ["0.17: empty", "0.70: empty", "0.78: empty", "1.01: empty", "1.44: empty"]}, "charge_correction_eV": 1.88, "nearest_atoms": ["Co 0.00 0.00 -0.19", "S 1.55 -0.27 1.50", "S 0.54 1.47 1.51", "S 0.10 -1.93 -1.38", "S -1.62 1.05 -1.39", "S -1.66 -0.96 1.20", "S 1.75 1.01 -1.48", "Hf -3.60 0.02 -0.11", "Hf -1.78 -3.13 -0.11", "Hf 2.00 3.19 -0.20", "Hf 3.77 0.14 -0.20", "Hf -2.03 3.29 -0.30", "Hf 1.84 -3.41 -0.30"], "next_states_found": [{"higher_by_eV": {"HSE06": 0.18}, "net_spin_μB": 1, "structure": "One Co lies 0.41 Å sideways from a site of Hf, with 6 S at 2.21 (×2), 2.30 (×2) and 2.40 (×2) Å and 3 Hf at 3.37 and 3.49 (×2) Å. Around a taken site of Hf, S–S has closed from 3.65 to 3.19 Å (×2). Of the host's atoms, these have drawn together: S–S from 3.56 to 2.14 Å. The sheet bends by 0.2 Å across the cell."}, {"higher_by_eV": {"HSE06": 0.34}, "net_spin_μB": 3, "structure": "One Co lies 0.18 Å along the normal and 0.12 Å sideways from a site of Hf, with 6 S at 2.24 (×2), 2.33 (×2), 2.56 and 2.63 Å and 2 Hf at 3.57 Å. Of the host's atoms, these have drawn together: S–S from 3.65 to 1.99 Å. Of the host's atoms, these have drawn apart: Hf–S from 2.55 to 3.60 Å (×2). The sheet bends by 0.2 Å across the cell."}]}, {"charge": 1, "method": "HSE06", "net_spin_μB": 2, "structure": "One Co lies 0.37 Å along the normal and 0.54 Å sideways from a site of Hf, with 5 S at 2.22 (×2), 2.29, 2.37 and 2.41 Å and 2 Hf at 3.21 and 3.33 Å. From it, that site's other neighbours are 1 S at 3.48 Å. Of the host's atoms, these have drawn together: S–S from 3.56 to 2.13 Å. The sheet bends by 0.4 Å across the cell.", "largest_moments_μB": ["Co 2.08", "S -0.11", "S -0.10", "S 0.06"], "Bader_charges_e": ["Co +0.96"], "one_electron_levels_in_the_gap_eV": {"HSE06": ["0.89: up, empty, 72% on S, 21% on Co, 7% on Hf", "2.04: down, empty, 40% on S, 32% on Co, 28% on Hf"], "r²SCAN+rVV10 with spin–orbit coupling": ["0.96 (×2): empty", "1.43 (×2): empty"]}, "charge_correction_eV": 0.48, "nearest_atoms": ["Co 0.00 0.00 0.37", "S 0.09 2.27 0.70", "S 1.31 1.57 -0.90", "S -1.96 -0.49 1.29", "S 0.00 -1.58 -1.20", "S 1.80 -0.62 1.78", "S -2.06 1.62 -1.93", "Hf 1.79 -2.66 0.33", "Hf -1.92 -2.70 0.03", "Hf -3.65 0.57 -0.44", "Hf 3.62 0.47 0.44", "Hf -1.97 3.66 -0.62", "S -0.14 -3.72 1.58"], "next_states_found": [{"higher_by_eV": {"HSE06": 0.08}, "net_spin_μB": 0, "structure": "One Co lies 0.37 Å sideways from a site of Hf, with 6 S at 2.26 (×4) and 2.38 (×2) Å and 3 Hf at 3.30 and 3.42 (×2) Å. Around a taken site of Hf, S–S has closed from 3.65 to 3.15 Å (×2). Of the host's atoms, these have drawn together: S–S from 3.56 to 2.15 Å. The sheet bends by 0.2 Å across the cell."}, {"higher_by_eV": {"HSE06": 0.08}, "net_spin_μB": 4, "structure": "One Co lies 0.55 Å sideways from a site of Hf, with 6 S at 2.25 (×2), 2.45 (×2), 2.59 and 2.62 Å and 3 Hf at 3.20 and 3.38 (×2) Å. Of the host's atoms, these have drawn together: S–S from 3.56 to 2.15 Å. The sheet bends by 0.2 Å across the cell."}]}, {"charge": 0, "method": "HSE06", "net_spin_μB": 3, "structure": "One Co lies 0.51 Å sideways from a site of Hf, with 6 S at 2.35 (×2), 2.44 (×2) and 2.65 (×2) Å and 3 Hf at 3.14 and 3.35 (×2) Å. Of the host's atoms, these have drawn together: S–S from 3.56 to 2.16 Å. The sheet bends by 0.2 Å across the cell.", "largest_moments_μB": ["Co 2.53", "S 0.07", "S 0.07", "S 0.06", "S 0.06"], "Bader_charges_e": ["Co +1.01"], "one_electron_levels_in_the_gap_eV": {"HSE06": [], "r²SCAN+rVV10 with spin–orbit coupling": ["0.51: empty", "0.93 (×2): empty", "1.38: empty", "1.41: empty"]}, "nearest_atoms": ["Co 0.00 0.00 0.00", "S 0.52 2.23 0.85", "S 1.67 1.57 -0.86", "S 0.24 -1.83 -1.45", "S -1.72 -0.70 1.45", "S -1.61 1.38 -1.59", "S 1.99 -0.70 1.59", "Hf -1.57 -2.72 0.00", "Hf 2.01 -2.68 0.12", "Hf -3.33 0.41 -0.11", "Hf -1.60 3.55 -0.40", "Hf 3.87 0.39 0.40"], "next_states_found": [{"higher_by_eV": {"HSE06": 0.07}, "net_spin_μB": 1, "structure": "One Co lies on a site of Hf, with 6 S at 2.37 Å and 6 Hf at 3.61 Å."}, {"higher_by_eV": {"HSE06": 0.5}, "net_spin_μB": 1, "structure": "One Co lies on a site of Hf, with 6 S at 2.37 (×4) and 2.67 (×2) Å and 6 Hf at 3.55 (×2) and 3.59 (×4) Å. The sheet bends by 0.2 Å across the cell. Its moments are opposed (a broken-symmetry state), so this isn't a true gap between multiplets."}]}, {"charge": -1, "method": "HSE06", "net_spin_μB": 2, "structure": "One Co lies on a site of Hf, with 6 S at 2.38 (×4) and 2.68 (×2) Å and 6 Hf at 3.54 (×2) and 3.59 (×4) Å. The sheet bends by 0.2 Å across the cell.", "largest_moments_μB": ["Co 2.17", "S -0.08", "S -0.08", "S -0.08", "S -0.08", "S 0.07", "S 0.07"], "Bader_charges_e": ["Co +1.04"], "one_electron_levels_in_the_gap_eV": {"HSE06": ["1.29: up, empty, 67% on S, 22% on Co, 11% on Hf"], "r²SCAN+rVV10 with spin–orbit coupling": []}, "charge_correction_eV": 0.48, "nearest_atoms": ["Co 0.00 0.00 0.00", "S 0.06 1.98 1.31", "S 1.75 -0.94 1.31", "S -0.06 -1.98 -1.31", "S -1.74 0.94 -1.31", "S -1.86 -1.07 1.60", "S 1.86 1.07 -1.60", "Hf -1.77 3.07 0.00", "Hf 1.77 -3.07 0.00", "Hf 1.83 3.08 -0.18", "Hf -1.83 -3.08 0.18", "Hf -3.59 -0.04 0.18", "Hf 3.59 0.04 -0.18"], "next_states_found": [{"higher_by_eV": {"HSE06": 0.03}, "net_spin_μB": 0, "structure": "One Co lies on a site of Hf, with 6 S at 2.37 Å and 6 Hf at 3.54 Å."}, {"higher_by_eV": {"HSE06": 0.32}, "net_spin_μB": 4, "structure": "One Co lies on a site of Hf, with 6 S at 2.45 (×2) and 2.51 (×4) Å and 6 Hf at 3.58 Å."}]}, {"charge": -2, "method": "HSE06", "net_spin_μB": 3, "structure": "One Co lies on a site of Hf, with 6 S at 2.56 Å and 6 Hf at 3.54 Å.", "largest_moments_μB": ["Co 2.61", "S 0.05", "S 0.05", "S 0.05", "S 0.05", "S 0.05", "S 0.05"], "Bader_charges_e": ["Co +1.08"], "one_electron_levels_in_the_gap_eV": {"HSE06": ["0.14 (×2): up, filled, 79% on S, 12% on Co, 9% on Hf"], "r²SCAN+rVV10 with spin–orbit coupling": ["0.11: filled", "0.15: filled", "0.33 (×2): filled"]}, "charge_correction_eV": 1.92, "nearest_atoms": ["Co 0.00 0.00 -0.01", "S -1.83 -1.06 1.44", "S 0.00 2.12 1.44", "S 1.83 1.06 -1.44", "S 1.83 -1.06 1.44", "S 0.00 -2.12 -1.44", "S -1.83 1.06 -1.45", "Hf -1.77 3.06 -0.01", "Hf 1.77 -3.06 0.00", "Hf 3.54 0.00 0.00", "Hf 1.77 3.06 0.00", "Hf -1.77 -3.06 0.00", "Hf -3.54 0.00 -0.01"]}], "lowest_neutral_shapes_of_the_search": [{"method": "r²SCAN+rVV10, roughly, in the small cell", "above_the_lowest_eV": 0.0, "net_spin_μB": 1, "structure": "One Co lies on a site of Hf, with 6 S at 2.35 Å and 6 Hf at 3.59 Å."}, {"method": "r²SCAN+rVV10, roughly, in the small cell", "above_the_lowest_eV": 0.75, "net_spin_μB": 3, "structure": "One Co lies 0.24 Å along the normal and 0.55 Å sideways from a site of Hf, with 5 S at 2.30, 2.33, 2.37 and 2.40 (×2) Å and 3 Hf at 3.10, 3.16 and 3.59 Å. From it, that site's other neighbours are 1 S at 3.13 Å. Of the host's atoms, these have drawn together: S–S from 3.56 to 2.20 Å. The sheet bends by 0.2 Å across the cell."}, {"method": "r²SCAN+rVV10, roughly, in the small cell", "above_the_lowest_eV": 0.76, "net_spin_μB": 3, "structure": "One Co lies 0.06 Å along the normal and 0.48 Å sideways from a site of Hf, with 6 S at 2.32 (×2), 2.37 (×2), 2.58 and 2.75 Å and 3 Hf at 3.11, 3.31 and 3.40 Å. Of the host's atoms, these have drawn together: S–S from 3.56 to 2.22 Å. The sheet bends by 0.2 Å across the cell."}, {"method": "r²SCAN+rVV10, roughly, in the small cell", "above_the_lowest_eV": 0.93, "net_spin_μB": 1, "structure": "One Co lies 0.27 Å along the normal and 0.60 Å sideways from a site of Hf, with 5 S at 2.25 (×2), 2.27, 2.35 and 2.39 Å and 3 Hf at 3.03, 3.11 and 3.60 Å. From it, that site's other neighbours are 1 S at 3.38 Å. Of the host's atoms, these have drawn together: S–S from 3.56 to 2.16 Å. The sheet bends by 0.2 Å across the cell."}], "run_times": ["r²SCAN+rVV10 single point in our DFT code (36 atoms): 14 s on 4 vCPUs (AMD EPYC).", "r²SCAN+rVV10 rough relaxations of the search, up to eight in turn, in our DFT code, 22 runs (36 atoms): 61 to 1,955 s each on 4 vCPUs (AMD EPYC, Intel Xeon).", "relaxations with a learned potential, and not DFT (36 atoms): 8 s on one shared H100.", "relaxations with the learned potential PET-MAD, and not DFT (36 atoms): 94 s on 16 vCPUs (AMD EPYC).", "r²SCAN+rVV10 single point in our DFT code, 7 runs (108 atoms): 45 to 310 s each on 16 vCPUs (AMD EPYC, Intel Xeon, Intel Xeon 6975P-C).", "r²SCAN+rVV10 relaxation in our DFT code, 20 runs (108 atoms): 141 to 661 s each on 16 vCPUs (AMD EPYC, Intel Xeon).", "HSE06 single point in our DFT code (108 atoms): 17 s on one H200.", "HSE06 relaxation in our DFT code, 21 runs (108 atoms): 12 to 42 s each on one H200.", "HSE06 relaxation in our DFT code (108 atoms): 15 s on one H100.", "HSE06 search for a lower electronic state in our DFT code, 5 runs (108 atoms): 63 to 86 s each on one H200.", "r²SCAN+rVV10 search for a lower electronic state in our DFT code, 6 runs (108 atoms): 439 to 8,122 s each on 16 vCPUs (AMD EPYC, Intel Xeon).", "screened hybrid single point in our DFT code (108 atoms): 819 s on 16 vCPUs (AMD EPYC).", "screened hybrid single point with a search for a lower electronic state in our DFT code, 4 runs (108 atoms): 183 to 203 s each on one H200.", "rev-vdW-DF2 single point in our DFT code (108 atoms): 30 s on 16 vCPUs (AMD EPYC).", "rev-vdW-DF2 relaxation with a search for a lower electronic state in our DFT code, 5 runs (108 atoms): 62 to 418 s each on 16 vCPUs (AMD EPYC, Intel Xeon, Intel Xeon Platinum 8488C).", "r²SCAN+rVV10 spin–orbit single point in our DFT code (108 atoms): 107 s on 32 vCPUs (AMD EPYC).", "r²SCAN+rVV10 spin–orbit single point with a search for a lower electronic state in our DFT code, 3 runs (108 atoms): 39 to 101 s each on one H200.", "HSE06 search for a lower electronic state in our DFT code, 3 runs (108 atoms): 1,591 to 2,492 s each on 32 vCPUs (AMD EPYC, Intel Xeon).", "screened hybrid single point with a search for a lower electronic state in our DFT code, in which at least one calculation stopped for want of memory (108 atoms): 3,508 s on 16 vCPUs (AMD EPYC 9755).", "screened hybrid single point with a search for a lower electronic state in our DFT code (108 atoms): 8,127 s on 60 vCPUs (Intel Xeon).", "r²SCAN+rVV10 spin–orbit single point with a search for a lower electronic state in our DFT code (108 atoms): 355 s on 32 vCPUs (AMD EPYC).", "r²SCAN+rVV10 spin–orbit single point with a search for a lower electronic state in our DFT code (108 atoms): 25 s on one H100."]}